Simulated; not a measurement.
{"formula": "CuAu14Ga", "space_group": "Amm2", "property": "Mössbauer parameters", "of": {"nucleus": "197Au"}, "method": {"name": "r²SCAN", "program": "dft", "known_error": "Those of linear gold(I) were 11 to 38% too small, and those of square-planar gold(III) up to 1.9 mm/s off, most of all where the measured one is near zero."}, "notes": ["Spin–orbit coupling is left out, which can move the gradients at and beside Au. In our tests it moved some heavy elements' by next to nothing, and Bi's in Bi₂Se₃ by over half."], "caution": "Some of these results are doubtful; see the notes after them.", "values": {"sites": {"Au1": {"isomer_shift_mm_per_s": null, "quadrupole_splitting_mm_per_s": 0.41}, "Au2": {"isomer_shift_mm_per_s": null, "quadrupole_splitting_mm_per_s": 0.47, "Vzz_1e21_V_per_m2": 4.41, "asymmetry": 0.21, "Vzz_axis": "along a"}, "Au3": {"isomer_shift_mm_per_s": null, "quadrupole_splitting_mm_per_s": 0.21, "Vzz_1e21_V_per_m2": 1.92, "asymmetry": 0.52, "Vzz_axis": "along its bonds to Au and Cu"}, "Au4": {"isomer_shift_mm_per_s": null, "quadrupole_splitting_mm_per_s": 0.46, "Vzz_1e21_V_per_m2": 4.3, "asymmetry": 0.24, "Vzz_axis": "along its bonds to Au and Ga"}, "Au5": {"isomer_shift_mm_per_s": null, "quadrupole_splitting_mm_per_s": 1.11, "Vzz_1e21_V_per_m2": 9.89, "asymmetry": 0.59, "Vzz_axis": "towards a neighbouring Ga"}, "Au6": {"isomer_shift_mm_per_s": null, "quadrupole_splitting_mm_per_s": -0.23}, "Au7": {"isomer_shift_mm_per_s": null, "quadrupole_splitting_mm_per_s": 0.74, "Vzz_1e21_V_per_m2": 6.89, "asymmetry": 0.28, "Vzz_axis": "at 19° to its shortest bond (to Ga)"}}}, "structure": {"cell": {"a": 9.436, "b": 5.852, "c": 9.92}, "sites": [["Cu", "2a", 0, 0, 0], ["Au", "2b", 0.5, 0, 0.1506], ["Au", "2b", 0.5, 0, 0.6523], ["Au", "4c", 0.2481, 0, 0.8264], ["Au", "4c", 0.2524, 0, 0.3231], ["Au", "4d", 0, 0.2477, 0.2587], ["Au", "4e", 0.5, 0.25, 0.9052], ["Au", "8f", 0.2331, 0.2504, 0.0722], ["Ga", "2a", 0, 0, 0.5015]], "relaxed_in": "r²SCAN", "starting_structure": "a calculated one from the Alexandria database"}, "ground_state": {"method": "r²SCAN", "program": "dft", "energy_above_hull_meV_per_atom": 26, "magnetic_order": "none"}, "notes_on_the_results": {"notes": ["The parameters are for atoms at rest. Velocities are for the γ ray of 77.3 keV. The splitting has the sign of eQVzz, for the ground level's tabulated quadrupole moment Q of +547 mb (Stone, IAEA, INDC(NDS)-0833, 2021). A site's number counts its element's sites in the structure's order.", "At Au1 the isomer shift comes out as −0.51 mm/s.", "At Au1, a coarser mesh of k-points changes the quadrupole splitting by 0.11 mm/s.", "So its gradient, in 10²¹ V/m², isn't given as a value: Vzz = +3.60 along a and η = 0.72.", "At Au2 the isomer shift comes out as −0.75 mm/s.", "At Au2, a coarser mesh of k-points changes the quadrupole splitting by 0.11 mm/s.", "At Au3 the isomer shift comes out as −0.79 mm/s.", "At Au3, a coarser mesh of k-points changes the quadrupole splitting by 0.04 mm/s.", "At Au4 the isomer shift comes out as −0.82 mm/s.", "At Au5 the isomer shift comes out as +0.02 mm/s.", "At Au5, a coarser mesh of k-points changes the quadrupole splitting by 0.11 mm/s.", "At Au6 the isomer shift comes out as −0.75 mm/s.", "At Au6, a coarser mesh of k-points changes the quadrupole splitting by 0.10 mm/s.", "So its gradient, in 10²¹ V/m², isn't given as a value: Vzz = −1.98 at 39° to its shortest bond (to Au) and η = 0.69.", "At Au7 the isomer shift comes out as −0.18 mm/s.", "At Au7, a coarser mesh of k-points changes the quadrupole splitting by 0.06 mm/s.", "By Löwdin's projections in the DFT code, Au2's d orbitals hold 9.78 electrons, and dxy + dx²−y² − (dxz + dyz)/2 − dz² is −0.01, with z along the axis of Vzz; Au5's d orbitals hold 9.74 electrons, and dxy + dx²−y² − (dxz + dyz)/2 − dz² is +0.04, with z along the axis of Vzz; Au7's d orbitals hold 9.75 electrons, and dxy + dx²−y² − (dxz + dyz)/2 − dz² is +0.03, with z along the axis of Vzz. These counts move charge from anions to cations, so they compare only between sites with like neighbours, and to about 0.03 electron. A positive imbalance makes Vzz more positive, but uneven p orbitals, which aren't counted, often outweigh it.", "The isomer shift is against a source in Pt, from the density at the nucleus by a straight line that is fitted to the measured shifts of 12 sites. It misses those by nearly a fifth of their range, so the shift isn't given as a value."]}, "run_times": {"this_property": ["r²SCAN single point with electric field gradients (16 atoms, 847 k-points): 54 s on 16 vCPUs (Intel Xeon).", "r²SCAN single point with electric field gradients on a coarser k-mesh as a check (16 atoms, 336 k-points): 2.7 min on 4 vCPUs (Intel Xeon).", "r²SCAN single point (16 atoms, 768 k-points): 2.2 min on 16 vCPUs (Intel Xeon).", "Together these used 60 vCPU-minutes."]}}